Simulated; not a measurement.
{"formula": "MgV2O4", "space_group": "P1", "property": "electronic permittivity and Born charges", "method": {"name": "HSE06 perturbation theory, with the ions held, on the structure from r²SCAN+U (U = 1 eV on V), in its magnetic order", "program": "dft", "known_error": "In our tests of HSE06 on 15 magnetic insulators, beside four in which it gave no value or didn't finish, the electronic permittivity was typically 6% from the measured one, and no crystal's mean error was much over 10%, except in two compounds of Eu, whose values were 20 and 51% too high."}, "notes": ["The indices and the reflectance, at normal incidence, hold well below the gap and above the vibrations, and the polarisability is by Clausius and Mossotti's relation. A single permittivity is a mean over directions, and the single index and the reflectance follow from the mean electronic permittivity. The principal indices are listed lowest first, and the birefringence is their spread.", "Tensors have x along a and y in the plane of a and b, and a Born tensor is that of the atom at its site's listed position, with a row for each direction of the field. An element's sites are numbered in the structure's order.", "The structure's stability wasn't tested in HSE06.", "The remaining notes are on the crystal's structure and ground state.", "In our tests on oxides, the gap in r²SCAN with a U missed measured ones by 0.5 eV on average, and was about as often too wide as too narrow.", "r²SCAN+U can choose the wrong magnetic order, or give one to a crystal that really has none.", "With a U, an order of the d orbitals can distort a crystal far more than it really does."], "caution": "Some of these results are doubtful; see the notes after them.", "structure": {"cell": {"a": 5.944, "b": 5.946, "c": 14.63, "alpha": 89.55, "beta": 89.56, "gamma": 60.28}, "sites": [["Mg", "1a", 0, 0, 0], ["Mg", "1a", 0.0012, 0.0063, 0.6271], ["Mg", "1a", 0.0022, 0.9996, 0.25], ["Mg", "1a", 0.3377, 0.3341, 0.3323], ["Mg", "1a", 0.6683, 0.6708, 0.6695], ["Mg", "1a", 0.6695, 0.6677, 0.9153], ["V", "1a", 0.1686, 0.1679, 0.7919], ["V", "1a", 0.1692, 0.6736, 0.7913], ["V", "1a", 0.3336, 0.3329, 0.9579], ["V", "1a", 0.3336, 0.3379, 0.5822], ["V", "1a", 0.3383, 0.8349, 0.4579], ["V", "1a", 0.4968, 0.0023, 0.1238], ["V", "1a", 0.4992, 0.5025, 0.1247], ["V", "1a", 0.6725, 0.6644, 0.2899], ["V", "1a", 0.6733, 0.1699, 0.7909], ["V", "1a", 0.8347, 0.8354, 0.4577], ["V", "1a", 0.8355, 0.3389, 0.4571], ["V", "1a", 0.9993, 0.5006, 0.1246], ["O", "1a", 0.0079, 0.0077, 0.8671], ["O", "1a", 0.0097, 0.996, 0.3847], ["O", "1a", 0.0331, 0.4877, 0.8714], ["O", "1a", 0.1538, 0.1692, 0.5364], ["O", "1a", 0.162, 0.69, 0.5376], ["O", "1a", 0.1744, 0.639, 0.0432], ["O", "1a", 0.1821, 0.1725, 0.0472], ["O", "1a", 0.3098, 0.8512, 0.7149], ["O", "1a", 0.3263, 0.3446, 0.1983], ["O", "1a", 0.3323, 0.3335, 0.7121], ["O", "1a", 0.3588, 0.8193, 0.2023], ["O", "1a", 0.4894, 0.4902, 0.8688], ["O", "1a", 0.4972, 0.0308, 0.8739], ["O", "1a", 0.5146, 0.972, 0.3763], ["O", "1a", 0.525, 0.5074, 0.3769], ["O", "1a", 0.6378, 0.1837, 0.0458], ["O", "1a", 0.6623, 0.6758, 0.5326], ["O", "1a", 0.6735, 0.6579, 0.0507], ["O", "1a", 0.685, 0.1591, 0.5352], ["O", "1a", 0.8108, 0.8316, 0.2052], ["O", "1a", 0.8252, 0.3613, 0.2073], ["O", "1a", 0.8418, 0.3139, 0.7131], ["O", "1a", 0.8479, 0.8474, 0.7165], ["O", "1a", 0.981, 0.5175, 0.3805]], "relaxed_in": "r²SCAN+U (U = 1 eV on V)", "starting_structure": "a calculated one from the Materials Project"}, "values": {"electronic_permittivity": 4.22, "refractive_index": 2.05, "principal_refractive_indices": [2.035, 2.048, 2.078], "birefringence": 0.044, "reflectance_below_the_gap": 0.119, "electronic_polarisability_Å3_per_formula_unit": 9.24, "electronic_permittivity_tensor": [[4.26, 0.05, -0.04], [0.05, 4.24, -0.04], [-0.04, -0.04, 4.16]], "born_charges_e": [{"site": "Mg1", "mean": 2.21, "tensor": [[2.22, 0.01, -0.06], [-0.01, 2.2, -0.03], [-0.01, 0, 2.2]]}, {"site": "Mg2", "mean": 2.02, "tensor": [[1.73, 0, -0.03], [0.01, 1.78, -0.03], [-0.01, 0, 2.55]]}, {"site": "Mg3", "mean": 2.22, "tensor": [[2.23, 0.04, 0], [0.01, 2.22, -0.03], [-0.05, 0.03, 2.21]]}, {"site": "Mg4", "mean": 2.2, "tensor": [[2.19, 0.04, 0.02], [0.02, 2.17, -0.03], [-0.03, -0.02, 2.24]]}, {"site": "Mg5", "mean": 2.21, "tensor": [[2.14, 0.03, -0.03], [0.03, 2.11, -0.02], [0, 0, 2.39]]}, {"site": "Mg6", "mean": 2.21, "tensor": [[2.21, 0.01, -0.03], [-0.01, 2.22, -0.01], [0.02, 0.02, 2.2]]}, {"site": "V1", "mean": 3.21, "tensor": [[3.64, 0.97, 0.13], [0.85, 3.5, 0.22], [-0.17, 0.13, 2.49]]}, {"site": "V2", "mean": 3.13, "tensor": [[2.95, -0.11, 0.06], [-0.21, 3.7, -1.22], [0.06, -0.59, 2.74]]}, {"site": "V3", "mean": 3.15, "tensor": [[2.44, -0.09, 0.26], [-0.02, 2.49, 0.36], [0.5, 0.6, 4.52]]}, {"site": "V4", "mean": 3.89, "tensor": [[3.69, 0.03, 0.02], [-0.02, 3.59, 0.01], [0.05, 0.03, 4.37]]}, {"site": "V5", "mean": 3.3, "tensor": [[4.37, -0.28, -0.29], [-0.31, 2.84, -0.17], [-0.53, -0.03, 2.69]]}, {"site": "V6", "mean": 3.1, "tensor": [[2.54, -0.14, 0.05], [-0.2, 3.8, -1.31], [0.14, -1.05, 2.96]]}, {"site": "V7", "mean": 3.16, "tensor": [[3.62, 1.29, 0.16], [1.05, 3.39, 0.39], [0.22, 0.45, 2.46]]}, {"site": "V8", "mean": 3.15, "tensor": [[2.4, 0.02, -0.36], [0.1, 2.54, 0.31], [-0.58, 0.47, 4.51]]}, {"site": "V9", "mean": 3.18, "tensor": [[3.55, -0.36, -0.97], [-0.29, 3.19, 0.55], [-0.53, 0.2, 2.79]]}, {"site": "V10", "mean": 3.18, "tensor": [[3.36, 0.61, 0.26], [0.47, 3.45, 0.45], [0.42, 0.48, 2.73]]}, {"site": "V11", "mean": 3.3, "tensor": [[3.25, -0.09, 0.12], [-0.07, 3.7, -0.72], [0.14, -0.84, 2.96]]}, {"site": "V12", "mean": 3.1, "tensor": [[4.2, -0.66, -0.24], [-0.75, 2.64, 0.03], [-0.47, -0.04, 2.45]]}, {"site": "O1", "mean": -2.06, "tensor": [[-2.18, -0.2, 0.13], [-0.07, -2.19, 0.01], [0.07, -0.01, -1.8]]}, {"site": "O2", "mean": -2.23, "tensor": [[-2.52, -0.14, 0.04], [0.03, -2.33, 0.12], [-0.01, 0.1, -1.84]]}, {"site": "O3", "mean": -2.19, "tensor": [[-1.98, -0.29, -0.12], [-0.13, -2.25, 0.28], [-0.23, -0.06, -2.33]]}, {"site": "O4", "mean": -2.38, "tensor": [[-2.78, -0.11, -0.67], [-0.14, -2.26, -0.21], [-0.7, -0.22, -2.09]]}, {"site": "O5", "mean": -2.36, "tensor": [[-2.43, 0.01, -0.07], [0.08, -2.6, 0.72], [0.1, 0.63, -2.04]]}, {"site": "O6", "mean": -2.12, "tensor": [[-2.32, 0.02, 0.04], [-0.05, -1.84, -0.18], [0.06, -0.11, -2.2]]}, {"site": "O7", "mean": -2.09, "tensor": [[-1.97, 0.26, 0], [0.18, -2.1, 0.18], [0.14, 0.06, -2.2]]}, {"site": "O8", "mean": -2.09, "tensor": [[-1.97, -0.4, 0.41], [-0.47, -2.37, 0.1], [0.27, -0.11, -1.92]]}, {"site": "O9", "mean": -2.12, "tensor": [[-2.39, -0.16, -0.02], [0.03, -2.19, 0.02], [0.04, 0.06, -1.78]]}, {"site": "O10", "mean": -2.39, "tensor": [[-1.88, -0.08, -0.03], [0, -1.91, -0.02], [0.16, 0.13, -3.4]]}, {"site": "O11", "mean": -2.11, "tensor": [[-1.95, -0.26, 0.01], [-0.25, -2.2, 0.25], [-0.07, -0.01, -2.17]]}, {"site": "O12", "mean": -2.12, "tensor": [[-1.99, 0.17, 0.2], [0.15, -2.19, 0.11], [0.16, 0.03, -2.19]]}, {"site": "O13", "mean": -2.16, "tensor": [[-2.23, 0.04, 0.18], [-0.1, -1.95, -0.28], [-0.05, -0.23, -2.3]]}, {"site": "O14", "mean": -2.13, "tensor": [[-2.23, -0.04, 0.01], [-0.14, -1.85, -0.27], [0.19, -0.14, -2.3]]}, {"site": "O15", "mean": -2.12, "tensor": [[-2.01, 0.15, 0.17], [0.04, -2.03, 0.14], [0.28, 0.07, -2.3]]}, {"site": "O16", "mean": -2.15, "tensor": [[-1.99, -0.3, -0.02], [-0.19, -2.25, 0.21], [-0.25, -0.05, -2.21]]}, {"site": "O17", "mean": -2.09, "tensor": [[-2.29, -0.14, 0.06], [0.04, -2.0, 0.01], [-0.04, 0.02, -1.97]]}, {"site": "O18", "mean": -2.12, "tensor": [[-2.34, -0.15, 0.06], [0.07, -2.26, 0.04], [-0.03, 0.14, -1.78]]}, {"site": "O19", "mean": -2.44, "tensor": [[-2.62, 0.13, 0.69], [0.09, -2.62, -0.38], [0.54, -0.33, -2.07]]}, {"site": "O20", "mean": -2.12, "tensor": [[-2.01, 0.2, 0.06], [0.03, -2.12, 0.29], [0.19, 0.11, -2.24]]}, {"site": "O21", "mean": -2.09, "tensor": [[-2.24, -0.13, -0.01], [0.01, -1.83, -0.18], [0.23, -0.11, -2.18]]}, {"site": "O22", "mean": -2.05, "tensor": [[-2.5, -0.09, 0.19], [-0.09, -1.74, 0.3], [0.16, 0.29, -1.93]]}, {"site": "O23", "mean": -2.14, "tensor": [[-2.03, 0.37, -0.27], [0.37, -2.43, -0.14], [-0.22, -0.1, -1.95]]}, {"site": "O24", "mean": -2.06, "tensor": [[-1.9, -0.17, -0.1], [-0.13, -2.04, 0.15], [-0.17, 0, -2.24]]}]}, "ground_state": {"method": "r²SCAN+U", "program": "dft", "energy_above_hull_meV_per_atom": 15, "magnetic_order": "ferrimagnetic", "kind_of_order_is_decided_in_this_method": false}, "notes_on_the_results": {"notes": ["Where the gap without exact exchange is narrow or closed, as it is here, HSE06's electronic permittivity can be far off.", "The remaining notes are on the crystal's structure and ground state.", "The crystal's relaxation began in space group P3m1 with 42 atoms in the primitive cell, and didn't keep that symmetry.", "The crystal lies 15 meV per atom above another structure of this formula, one from the Materials Project in space group I4_1/a.", "The magnetic order is undecided, since the lowest states are too close to rank with confidence."]}, "run_times": {"this_property": ["HSE06 single point (42 atoms, 24 k-points, spin-polarised): 83 min on 16 vCPUs (Intel Xeon).", "HSE06 DFPT permittivity and Born charges with their ground state (42 atoms, 24 k-points, further k-points of its own for the field's response, spin-polarised): 31 min on 32 vCPUs (AMD EPYC).", "Together these used 38 vCPU-hours."]}}